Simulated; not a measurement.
{"formula": "Li3BO3", "space_group": "P2_1/c", "property": "the electronic and static permittivities, Born charges and optical vibrations at Γ", "method": {"name": "the dielectric response, starting from the crystal as relaxed in revPBE+D3", "program": "our DFT code", "run_in": "revPBE+D3", "as_run": ["Our DFT code calculated the response to a field and the vibrations at Γ by perturbation theory in revPBE+D3, for the relaxed crystal."], "by_quantity": ["birefringence: revPBE+D3, of the electrons alone, at long wavelengths; in size", "refractive index: revPBE+D3, of the electrons alone, at long wavelengths"], "in_general": "Perturbation theory gives the electronic permittivity and, except in most magnets, the Born charges. Where it can't take the ground state's functional, another stands in. Harmonic vibrations give the ions' part. Against measurements, r²SCAN's electronic permittivity was typically 5% off (HSE06's 2%), at worst 31% high or 66% low, and the top frequency 3%. Across 120 crystals, r²SCAN's static permittivity was typically 4% off below 20, and 21% above. Our DFT code gives the electrons' response and force constants. A repeat uses VASP. Our own scripts take slopes where runs give only forces or Berry phases, impose symmetry and sum rules, find the modes, and apply Gonze and Lee's formulas."}, "notes": ["Our DFT code calculated the response to a field and the vibrations at Γ by perturbation theory in revPBE+D3, for the relaxed crystal."], "structure": {"cell": {"a": 3.185, "b": 9.109, "c": 8.238, "beta": 100.47}, "sites": [["Li", "4e", 0.0037, 0.235, 0.4811], ["Li", "4e", 0.2226, 0.0226, 0.8869], ["Li", "4e", 0.4108, 0.5728, 0.8677], ["B", "4e", 0.3018, 0.1864, 0.2456], ["O", "4e", 0.1288, 0.1726, 0.7226], ["O", "4e", 0.2755, 0.0943, 0.1098], ["O", "4e", 0.4746, 0.1364, 0.4015]], "relaxed_in": "revPBE+D3", "starting_structure": "a measured one from the Crystallography Open Database"}, "values": {"electronic_permittivity": 2.65, "static_permittivity": 6.7, "refractive_index": 1.629, "birefringence": 0.075, "lowest_optical_vibration_at_Γ_in_cm⁻¹": 110, "highest_vibration_at_Γ_without_the_longitudinal_shift_in_cm⁻¹": 1370, "highest_vibration_at_Γ_with_the_longitudinal_shift_in_cm⁻¹": 1389}, "notes_on_the_results": {"notes": ["Electronic permittivity ε∞, with the ions held: 2.66 along b, and from 2.53 to 2.77 in the plane of a and c, with a mean of 2.65. Well below the gap and above the vibrations, the mean gives a refractive index of 1.629, and the birefringence is 0.075.", "Born charges in e, as means over directions, with their range over an element's sites: Li +0.99 to +1.06, B +1.87, O −1.66 to −1.62.", "Static permittivity, with the ions free and the cell held: 6.09 along b, and from 5.25 to 8.77 in the plane of a and c, with a mean of 6.70. Of the 4.05 that the ions add to the mean, 0.56 comes from the vibration at 207 cm⁻¹ (kinetic energy 55% O and 45% Li), 0.51 from that at 407 cm⁻¹ (80% Li and 16% O) and 0.42 from that at 560 cm⁻¹ (83% Li and 17% O). The polar vibrations' mean frequency, weighted by what each adds and taken over inverse squares, is 347 cm⁻¹. That leaves out those under 207 cm⁻¹, which together add only 0.08.", "Optical vibrations at Γ, without the longitudinal shift, run from 110 to 1370 cm⁻¹, and number 81. The lowest one's kinetic energy is 66% O, 24% Li and 10% B, and the highest one's 71% B and 28% O. With the field that a long polar wave brings, the highest frequency in any direction is 1389 cm⁻¹."]}, "run_times": {"this_calculation": ["Our DFT code, revPBE+D3 DFPT Γ-point phonons, permittivity and Born charges with their ground state (28 atoms, 48 k-points, 48-point k-mesh for the density and further k-points of its own for the field's response): 32 s on 16 vCPUs (AMD EPYC)."]}}